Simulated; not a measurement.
{"material": "amorphous Al₉₅Sr₅ oxide", "family": "amorphous high-κ oxides", "design": {"base": "Al", "second": "Sr", "second_percent": 5, "third": null, "third_percent": 0, "fourth": null, "fourth_percent": 0, "nitrogen": 0}, "nominal_atomic_percent": {"Al": 38.38, "O": 59.6, "Sr": 2.02}, "method": "One cell of this glass, which learned potentials quenched from the melt and DFT then relaxed. One cell's values scatter about the glass's. Springs kept the hot anions from pairing. So fast a quench leaves more disorder than a real glass has, and the composition may really crystallise or unmix. VASP then calculated the cells in r²SCAN+rVV10 at one k-point, without spin. A learned potential proposes how the ions follow a strain or a field, and directions in which it slides are pinned. That can leave one cell's modulus a fifth too high. The moduli are Voigt's averages, an upper bound. Neighbours are counted within 1.32 times the cation's usual distance to its three nearest anions, and their means are over the cations. The mean bond length averages each kind of bond's median. The formation energy is from the elements' crystals and molecules, with no correction. The electrons' responses are plain r²SCAN's. The spectrum is of independent electrons on a finer mesh, with the empty bands raised by HSE06's shift. Tauc's line is fitted where α is 30,000 to 200,000 per cm, and no gap is given where it ends well below the cells' lowest transitions. The index is at 633 nm, from ε∞ in a finite field, with that spectrum's dispersion.", "check_against_measurements": {"summary": "Against measurements on dense films and bulk glasses of oxides and oxynitrides, this method's mean error, and its root-mean-square error in a change, were: density 1% low and 5% (45 cases); Young's modulus 18% low and 21% (29 cases); index 1% high and 3% (34 cases); dielectric constant κ 3% low and 37% (76 cases); Tauc gap 13% low and 23% (31 cases, and 1 with no value). Over amorphous materials of all sorts, they were 1% high and 2% for 50 bond lengths, and 1% high and 13% for 53 coordination numbers. No formation energy or thermal conductivity was compared.", "properties": {"density": {"bar": "met", "least_change_taken_as_resolved": "12%"}, "Young's modulus": {"bar": "missed, with an error in a change of 21% (23% among films), against a bar of 11% and 64% for predicting no change", "least_change_taken_as_resolved": "26%"}, "refractive index": {"bar": "missed, with an error in a change of 4.1% among films, against a bar of 3.5% and 19% for predicting no change", "least_change_taken_as_resolved": "7%"}, "dielectric constant κ": {"bar": "missed, with an error in a change of 37% (45% among films), against a bar of 15% and 90% for predicting no change", "least_change_taken_as_resolved": "57%"}, "Tauc gap": {"bar": "missed, with an error in a change of 23%, against a bar of 9% and 39% for predicting no change", "least_change_taken_as_resolved": "26%"}, "mean bond length": {"bar": "missed, with an error in a change of 2.7% among films, against a bar of 2% and 22% for predicting no change", "least_change_taken_as_resolved": "4%"}, "mean coordination number": {"bar": "missed, with an error in a change of 13% (15% among films), against a bar of 10% and 69% for predicting no change", "least_change_taken_as_resolved": "17%"}}}, "atoms_in_the_cell": {"Al": 38, "O": 59, "Sr": 2}, "density_g_per_cm3": 3.351, "youngs_modulus_gpa": 175.75, "mean_coordination": 4.875, "mean_bond_length_angstrom": 1.873, "formation_energy_ev_per_atom": -3.241, "bulk_modulus_gpa": 118.085, "shear_modulus_gpa": 70.191, "failures": [], "structure_from_the_learned_potential": {"cubic_cell_side_angstrom": 10.293, "positions_angstrom": {"Al": [[9.668, 1.119, 0.067], [1.248, 0.984, 3.49], [7.199, 0.314, 9.59], [3.101, 4.306, 8.897], [3.313, 5.828, 3.466], [6.13, 6.302, 4.568], [0.821, 8.324, 6.051], [9.688, 6.326, 8.135], [8.195, 4.768, 3.629], [2.004, 1.469, 9.451], [8.325, 0.327, 4.359], [8.173, 8.649, 1.536], [10.049, 2.745, 5.094], [2.303, 6.247, 1.095], [9.761, 0.957, 7.414], [0.857, 8.142, 2.997], [2.53, 0.269, 6.401], [6.187, 2.585, 3.784], [3.381, 7.33, 5.939], [8.374, 8.031, 4.649], [8.317, 8.87, 7.348], [4.417, 6.881, 9.24], [5.103, 9.279, 7.93], [5.178, 8.716, 0.726], [7.33, 4.864, 8.925], [0.321, 8.657, 0.185], [0.204, 3.773, 9.0], [4.59, 1.655, 7.778], [7.148, 2.706, 6.239], [1.828, 4.821, 6.248], [6.414, 5.868, 1.314], [2.677, 9.758, 1.169], [7.962, 3.176, 1.013], [9.452, 6.077, 0.838], [5.201, 4.252, 7.294], [2.832, 2.881, 4.35], [0.29, 3.767, 2.249], [6.338, 6.833, 7.127]], "O": [[6.745, 9.459, 0.616], [0.944, 0.081, 9.967], [8.711, 4.657, 1.907], [6.71, 4.415, 0.292], [0.776, 5.23, 1.234], [6.84, 2.525, 2.198], [1.46, 9.825, 2.564], [7.286, 3.654, 4.714], [9.187, 9.769, 0.623], [10.035, 7.154, 9.673], [6.249, 5.431, 3.011], [5.63, 5.721, 8.548], [3.525, 5.141, 1.883], [7.948, 9.197, 3.26], [9.107, 4.707, 9.621], [7.948, 1.774, 10.147], [1.838, 3.333, 9.623], [0.502, 4.943, 7.675], [8.46, 9.558, 5.751], [3.336, 4.679, 7.209], [6.636, 7.808, 5.441], [9.828, 4.012, 3.93], [10.257, 8.237, 4.497], [3.001, 5.895, 9.672], [2.071, 6.929, 2.899], [2.002, 8.131, 0.617], [7.797, 6.941, 1.029], [4.5, 3.205, 8.854], [4.345, 8.712, 9.451], [6.724, 8.464, 7.949], [8.582, 10.285, 8.356], [7.035, 3.628, 7.74], [9.773, 7.824, 7.147], [5.288, 2.616, 6.423], [3.097, 1.051, 0.487], [5.809, 5.441, 6.069], [0.735, 10.211, 6.728], [2.538, 8.879, 5.679], [9.922, 7.759, 1.798], [6.837, 1.187, 4.712], [4.203, 9.359, 1.986], [4.388, 0.024, 6.669], [1.756, 6.638, 6.117], [4.457, 2.55, 3.647], [9.853, 2.509, 1.19], [8.176, 6.336, 4.334], [10.28, 2.012, 8.755], [5.192, 6.953, 0.65], [1.301, 3.118, 5.806], [1.634, 2.649, 2.943], [9.88, 1.196, 4.098], [2.523, 1.075, 4.766], [4.471, 7.552, 7.309], [7.956, 6.175, 7.822], [4.333, 6.937, 4.449], [2.808, 4.64, 4.634], [2.782, 1.33, 7.877], [8.911, 2.124, 6.344], [5.737, 0.59, 8.669]], "Sr": [[4.509, 2.94, 1.175], [4.889, 9.805, 4.283]]}}, "structure_relaxed_by_dft": {"cubic_cell_side_angstrom": 10.205, "positions_angstrom": {"Al": [[9.584, 1.032, 0.096], [1.279, 1.009, 3.408], [7.152, 0.2, 9.493], [3.032, 4.284, 8.856], [3.735, 5.761, 3.32], [6.152, 6.362, 4.619], [0.831, 8.27, 5.963], [9.587, 6.306, 7.949], [8.34, 4.746, 3.704], [1.895, 1.479, 9.296], [8.274, 0.425, 4.223], [8.043, 8.512, 1.515], [10.089, 2.764, 5.113], [2.312, 6.109, 1.119], [9.6, 0.82, 7.263], [1.01, 7.999, 2.841], [2.517, 0.277, 6.324], [6.194, 2.625, 3.75], [3.387, 7.326, 5.869], [8.482, 8.015, 4.575], [7.997, 8.743, 7.058], [4.268, 6.863, 9.164], [4.983, 9.226, 7.941], [5.019, 8.7, 0.743], [7.218, 4.747, 8.953], [0.263, 8.469, 0.148], [0.096, 3.656, 8.811], [4.541, 1.658, 7.722], [7.104, 2.682, 6.188], [1.913, 4.835, 6.123], [6.17, 5.802, 1.348], [2.527, 9.726, 1.012], [7.97, 3.121, 0.985], [9.329, 5.96, 0.858], [5.134, 4.231, 7.252], [2.897, 2.915, 4.305], [0.366, 3.71, 2.234], [6.279, 6.743, 7.258]], "O": [[6.612, 9.362, 0.679], [0.979, 10.168, 9.932], [8.645, 4.561, 1.984], [6.574, 4.332, 0.398], [0.754, 5.18, 1.271], [6.92, 2.404, 2.223], [1.39, 9.76, 2.491], [7.268, 3.734, 4.675], [9.019, 9.566, 0.462], [9.922, 6.966, 9.548], [5.7, 5.543, 3.051], [5.521, 5.648, 8.572], [3.529, 4.933, 1.741], [7.893, 9.153, 3.219], [8.93, 4.397, 9.681], [7.893, 1.687, 10.06], [1.719, 3.326, 9.462], [0.355, 4.852, 7.508], [8.557, 9.634, 5.623], [3.317, 4.691, 7.183], [6.949, 7.753, 5.742], [9.937, 4.101, 4.001], [0.075, 8.078, 4.361], [2.861, 5.885, 9.564], [2.301, 6.821, 2.885], [1.9, 7.986, 0.71], [7.637, 6.793, 1.063], [4.43, 3.182, 8.793], [4.11, 8.706, 9.415], [6.578, 8.388, 8.104], [8.372, 10.131, 8.139], [6.945, 3.573, 7.702], [9.567, 7.733, 6.911], [5.212, 2.625, 6.347], [3.0, 1.122, 0.408], [5.783, 5.46, 6.077], [0.763, 10.065, 6.683], [2.536, 8.837, 5.562], [9.799, 7.629, 1.782], [6.836, 1.28, 4.768], [4.036, 9.408, 1.942], [4.371, 0.028, 6.62], [1.762, 6.621, 6.111], [4.484, 2.47, 3.588], [9.815, 2.385, 1.253], [7.959, 6.385, 4.071], [0.001, 1.84, 8.663], [5.02, 6.945, 0.659], [1.473, 3.13, 5.713], [1.703, 2.67, 2.908], [9.841, 1.29, 4.046], [2.534, 1.079, 4.693], [4.4, 7.499, 7.31], [7.86, 6.07, 7.91], [4.471, 7.133, 4.479], [3.032, 4.686, 4.573], [2.735, 1.347, 7.763], [8.915, 2.204, 6.328], [5.63, 0.603, 8.685]], "Sr": [[4.576, 2.749, 1.097], [4.71, 9.934, 4.169]]}}, "run_times": ["melt and quench on the learned potential PET-MAD-S 1.6 (with VASP's single points, to correct its pressure), 6 runs (99 atoms): 6,244 to 6,448 s each on 4 vCPUs (AMD EPYC).", "r²SCAN+rVV10 relaxation in VASP, 6 runs (99 atoms): 257 to 496 s each on 16 vCPUs (AMD EPYC).", "r²SCAN response to a field in VASP, 4 runs (99 atoms): 423 to 907 s each on 16 vCPUs (AMD EPYC, Intel Xeon).", "r²SCAN+rVV10 force constants in VASP, 4 runs (99 atoms): 330 to 560 s each on 16 vCPUs (AMD EPYC).", "r²SCAN+rVV10 elastic constants in VASP, 6 runs (99 atoms): 616 to 880 s each on 16 vCPUs (AMD EPYC).", "HSE06 levels in VASP, 4 runs (99 atoms): 70 to 197 s each on 16 vCPUs (AMD EPYC).", "r²SCAN optical spectrum in VASP, 4 runs (99 atoms): 273 to 503 s each on 16 vCPUs (AMD EPYC, Intel Xeon)."]}